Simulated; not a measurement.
{"formula": "Mo2Al8Si", "space_group": "C2/m", "property": "relaxed structure and formation energy", "method": {"name": "r²SCAN", "program": "dft", "known_error": "On alloys and other crystals with few anions or none in our tests, it missed measured formation enthalpies by 0.05 eV per atom and volumes by 1.5% on average. Its competing phases and elements may have used any of our builds. Put on one zero, their energies agreed within 0.13 meV per atom in nine of ten, but about one magnetic run in fifty ended in another state."}, "notes": ["The hull is built from a list of measured and predicted phases of these elements, in the same method. Most of those were relaxed by a learned potential and then loosely by DFT, which in a few left the potential's cell as it was.", "In our tests the cohesive energies of 22 transition metals missed by 0.4 eV per atom on average, and a compound carries its elements' errors in proportion.", "The states at the Fermi level are averaged over about 0.1 eV.", "A label such as Al1 counts that element's sites, in the structure's order.", "The formation energy is relative to bcc Mo, fcc Al and diamond Si.", "Our list of phases has no other structure of this formula, so none was compared."], "values": {"formation_energy_eV_per_atom": -0.175, "energy_above_hull_meV_per_atom": 109, "cohesive_energy_eV_per_atom": 4.24, "band_gap_eV": 0.0, "states_at_fermi_level_per_eV_per_atom": 0.35, "unenhanced_sommerfeld_coefficient_mJ_per_K2_per_mol_of_atoms": 0.84, "density_g_per_cm3": 4.12, "volume_Å3_per_atom": 15.96, "magnetic_order": "none", "dimensions_of_bonding": 3, "is_polar": false, "nearest_neighbours_Å": {"Mo–Si": 2.36, "Al–Al": 2.58, "Mo–Al": 2.62}, "neighbours": {"Mo": "1 Si at 2.36 Å, 9 Al at 2.62 to 2.73 Å and 1 Mo at 3.29 Å", "Al1": "8 Al at 2.63 to 2.90 Å and 2 Mo at 2.70 Å", "Al2": "9 Al at 2.58 to 3.19 Å, 1 Mo at 2.62 Å and 1 Si at 3.00 Å", "Al3": "3 Mo (1 at 2.68, 1 at 2.72 and 1 at 2.73 Å), 7 Al at 2.72 to 3.19 Å and 2 Si at 2.88 and 3.04 Å", "Si": "2 Mo at 2.36 Å (180° apart) and 10 Al (4 at 2.88, 2 at 3.00 and 4 at 3.04 Å) [distorted icosahedron]"}, "lowest_mixture_of_other_formulas": [{"formula": "MoAl5", "space_group": "P6_322", "share_of_atoms": 0.873, "formation_energy_eV_per_atom": -0.266, "structure_is_from": "the Materials Project"}, {"formula": "MoSi2", "space_group": "I4/mmm", "share_of_atoms": 0.109, "formation_energy_eV_per_atom": -0.471, "structure_is_from": "the Materials Project"}, {"formula": "Si", "share_of_atoms": 0.018}], "energy_above_that_mixture_meV_per_atom": 109}, "structure": {"cell": {"a": 6.704, "b": 8.086, "c": 6.752, "beta": 106.41}, "sites": [["Mo", "4i", 0.361, 0, 0.6651], ["Al", "4g", 0, 0.3046, 0], ["Al", "4i", 0.1775, 0, 0.9609], ["Al", "8j", 0.1951, 0.3061, 0.6678], ["Si", "2c", 0, 0, 0.5]], "relaxed_in": "r²SCAN", "before_relaxation": {"source": "a calculated one from the Alexandria database", "space_group": "C2/m", "cell": {"a": 6.768, "b": 8.063, "c": 6.785, "beta": 105.3}, "sites": [["Mo", "4i", 0.3581, 0, 0.6584], ["Al", "4g", 0, 0.3146, 0], ["Al", "4i", 0.1621, 0, 0.9416], ["Al", "8j", 0.2001, 0.3084, 0.6743], ["Si", "2c", 0, 0, 0.5]]}}, "notes_on_the_results": {"notes": ["DFT reaches this structure both by itself and after a learned potential has taken the relaxation's first steps. No distortion of lower symmetry was looked for, except any that an order of spins or orbitals brings, so the crystal may be unstable against one.", "No lower state came from starting with parallel or opposed spins."]}, "run_times": {"relaxation_and_ground_state": ["The learned potential PET-MAD, first guess at the structure, which DFT may not use (11 atoms): 12 s on 4 vCPUs (AMD EPYC).", "r²SCAN single point, 4 runs (11 atoms): from 9 s (240 k-points, light settings) to 11 s (60 k-points, spin-polarised) on 4 vCPUs (AMD EPYC), summing to 41 s.", "r²SCAN single point, 8 runs: from 6 s (11 atoms, 216 k-points, spin-polarised, light settings) to 12 s (22 atoms, 120 k-points, spin-polarised, light settings) on 16 vCPUs (AMD EPYC), summing to 66 s.", "r²SCAN relaxation, 2 runs (11 atoms): 8 s (100 k-points, 7 steps) and 12 s (245 k-points, 8 steps) on 16 vCPUs (AMD EPYC).", "r²SCAN single point with band energies (11 atoms, 256 k-points, bands at 344 k-points): 9 s on 16 vCPUs (AMD EPYC).", "Together these used 29 vCPU-minutes."]}}